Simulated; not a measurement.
{"formula": "Nb4FeSi", "space_group": "I422", "property": "magnetic ground state among collinear orders", "method": {"name": "r²SCAN", "program": "dft", "known_error": "On metals of V to Ni other than oxides and halides in our tests, it told rightly whether a magnet has a net moment or is an antiferromagnet in 82 of 96, made strong magnets' net moments 14% too large on average, and gave moments to 13 of 22 that have no magnetic order. Its competing phases and elements may have used any of our builds. Put on one zero, their energies agreed within 0.13 meV per atom in nine of ten, but about one magnetic run in fifty ended in another state."}, "notes": ["The moments are spins alone, and a site's is that within a sphere whose radius is about 0.4 of its atom's shortest bond.", "r²SCAN puts the magnetic metals Cr, Fe and Co too low in energy beside many of their compounds, so one that has been made can seem unstable, most of all where that element is among its competing phases.", "Plain r²SCAN's moments in the antiferromagnetic metals that we tested were about right where the measured ones are large, but 1 to 2 μB too high where those are about 2 μB or less. Plain r²SCAN also gives moments, small or large, to many metals that have no magnetic order."], "caution": "Some of these results are doubtful; see the notes after them.", "values": {"magnetic_order": "antiferromagnetic", "kind_of_order_is_decided_in_this_method": true, "net_moment_μB_per_formula_unit": 0.0, "site_moments_μB": {"Nb": [0.11, -0.11, 0.0], "Fe": [1.9, -1.9]}, "list_of_orders": [{"order": "the ground state's order (spins opposed in 3/5 of the Fe–Fe pairs at 5.06 Å and all at 6.19 Å)", "energy_meV_per_magnetic_atom": -44}, {"order": "spins opposed in 3/5 of the Fe–Fe pairs at 5.06 Å and half at 6.19 Å", "energy_meV_per_magnetic_atom": -32}, {"order": "spins opposed in 3/5 of the Fe–Fe pairs at 5.06 Å and none at 6.19 Å", "energy_meV_per_magnetic_atom": -31}, {"order": "spins opposed in 4/5 of the Fe–Fe pairs at 5.06 Å and none at 6.19 Å", "energy_meV_per_magnetic_atom": -11.5}, {"order": "parallel spins", "energy_meV_per_magnetic_atom": 0}]}, "structure": {"cell": {"a": 6.18, "c": 5.079}, "sites": [["Nb", "8j", 0.3386, 0.8386, 0.25], ["Fe", "2a", 0, 0, 0], ["Si", "2b", 0, 0, 0.5]], "relaxed_in": "r²SCAN", "starting_structure": "a calculated one from the Alexandria database"}, "ground_state": {"method": "r²SCAN", "program": "dft", "energy_above_hull_meV_per_atom": 18}, "notes_on_the_results": {"notes": ["By their coarse meshes of k-points, the list's energies can be several meV off.", "Spins are opposed in half of the Fe–Fe pairs at 5.05 Å and in all at 5.08 Å. The spins form (111) layers 1.7 Å apart, two up and two down.", "This is the lowest state found from 11 collinear starts. The list's distances and energies, per Fe, are from rougher runs with fewer k-points, on the structure relaxed from parallel spins. With the two compared states relaxed and with the full k-points, this state lies 43 meV per Fe below parallel spins. The list leaves out further states, from +4.2 up."]}}